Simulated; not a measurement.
{"step": "MoF6* → MoF5* + F*", "covered_by": "H*, 9 in the cell, or 7.3 a nm²", "face": "tetragonal MoSi₂(112)", "about": "Part of a network of reactions for the thermal atomic layer deposition of MoSi2 on itself. The slab was cut from the crystal at rev-vdW-DF2's lattice (a = 3.215, c = 7.867 Å), and is 8.3 Å thick, with its lowest 57% of atoms held and Si outermost. In rev-vdW-DF2 it had the lowest surface energy of 19 endings of 9 low-index faces that aren't polar, each in its smallest cell, at chemical potentials midway between those of the film's equilibria with its two neighbouring solids. In rev-vdW-DF2's tests of this slab with Cl, CO and an adatom, a finer k-mesh than the energies' moved an energy of adsorption by up to 0.02 eV (1.8%), a wider cell (where the site was the same) by 0.03 eV (2.3%), and more held layers by 0.09 eV (7.4%), where the percentages are of those energies' mean size. Its outer atoms shift off their symmetric places, in patterns that lie within 0.02 eV a cell of one another. The film is taken to be this form of the crystal, though it may grow in another, or be amorphous.", "method": "Plane-wave PAW DFT in our DFT code. rev-vdW-DF2 made the structures and vibrations, from starts that learned potentials proposed, and r²SCAN+rVV10, optB88-vdW and RPBE are single points on those structures. optB88-vdW is close kin to rev-vdW-DF2, so their agreement shows little. RPBE has no dispersion, so it binds large fragments too weakly, to the slab and to each other. A star marks what is adsorbed. Energies are electronic, with no zero-point energy unless they say so. PET-MAD ran with D3 dispersion. The slab is Mo24Si60, with its lowest 48 atoms held, in a cell of 1.24 nm² by 27.5 Å, with a dipole correction. Its k-mesh is 2×2 shifted for structures and 3×3 for energies, which are extrapolated from a Gaussian smearing of 0.2 eV. Each energy had a search for lower electronic states. rev-vdW-DF2's also tested for a magnet, and the other methods have spin only where it found one. In a bond or a structure the slab's atoms are marked (s) and the layer's (l), and z is from the slab's highest atom under the layer alone. Atoms count as bonded within 1.22 times the sum of their covalent radii plus 0.1 Å, and hollows of different stacking aren't told apart. Wavenumbers are with the slab held still, so by the reduced mass the stretch of a bond to one of its atoms is too low, by up to about half where that atom is much the lighter. The layer is held still too, so the stretch of a heavy atom's bond to one of its light atoms can be several times too low. The layer's copies are spectators, and whatever the equation names is added to them. Every structure has that same count, which stay whole on the slab but are arranged anew, and its energy is taken against the layer alone, as its own search arranged it, which needn't be the lowest way. What is added can squeeze the spectators into the rest of a small cell, which can cost more than on a wide face at this coverage. Only a metal atom that is added, bare or in a complex, may bond to spectators, and not if one of its ligands is their like. Any other bond to one counts as another species, and so as another step. Whether such a layer would form, or last at a process's temperature, isn't tested here. Each reactant and product is at its lowest found, in a cell of its own with the whole layer. But MoF6* was sought by landing the free molecule, so a lower form may lie behind a barrier. A path may pass through such a form, and the values still count from the given one.", "the_layer_alone_in_rev-vdW-DF2": {"copies_by_their_bonds": {"H to 1 Si": 6, "H to 1 Mo and 1 Si": 3}}, "search": "The learned potential PET-MAD began 18 scans and 40 guesses with the bonds half made, tried tops in 112 further arrangements of the spectators, and refined the lowest. DFT tried 4 of its lowest paths, and a lower one may exist. Moves between sites, of the spectators too, are taken to be faster than the step.", "known_errors": ["Against 15 barriers of small molecules on Ru, Rh, Ir and NiAl, derived from measurements (three are those of functionals that match molecular beams, one of them RPBE), the mean absolute error was 0.41 eV (46% of the mean size) in rev-vdW-DF2, 0.50 (55%) in r²SCAN+rVV10, 0.35 (39%) in optB88-vdW and 0.16 (18%) in RPBE. On average rev-vdW-DF2 put the 7 from the gas 0.56 eV (77%) too low, the 5 splittings on the surface 0.29 eV (31%) too low and the 3 recombinations 0.28 eV (22%) too high. In rev-vdW-DF2, 29 differences between them of over 0.2 eV (0.87 on average) were 58% off, and 86% had the right sign. So rev-vdW-DF2 missed our pass mark (0.2 eV and 25%, with differences under 50% off and 85% right in sign). RPBE met it. Trends between faces are barely tested. No measured case had a halogen, a precursor or a large ligand, or was on Mo or a silicide.", "In all 26 whole reactions that were checked against tabulated enthalpies (of metal halides, carbonyls and RuO₄), all four methods put the way from the gaseous precursor to the film too far uphill, by a mean 1.6 to 1.9 eV a molecule (47% to 57% of the mean size). Their spread doesn't show this error, and how it's shared among the steps is unknown.", "That check is of clean faces. Among spectators only two values were checked, water's binding among O on Ru and CO's barrier to burning among O on Rh (with 0.44 of a layer, against the measured 0.5), and the mean absolute error was 0.18 eV (20% of the mean size) in rev-vdW-DF2, 0.33 (37%) in r²SCAN+rVV10, 0.18 (21%) in optB88-vdW and 0.27 (30%) in RPBE. These are too few for a pass.", "A lower arrangement may exist. A fragment that is no step's reactant has seldom had such a start.", "Of 161 random states and tops on covered faces, a search twice as long from another seed found one lower by over 0.1 eV for 29 (18%), by 1.12 eV at most, and only a higher one for 25. It found one for 1 of the 2 that had none.", "In 14 random cases with no spin in the narrower cells, VASP's r²SCAN+rVV10 gave the saddles' heights over their two ends within 0.008 eV of this program's on average (1.0% of their mean size), and 0.04 eV at worst."], "outcome": "The top is a saddle that was converged on DFT's forces, with a negative curvature along its mode. DFT relaxations from its two sides gave the structures before and after it. Those could stop at 0.05 eV/Å, so either may be a shelf and no true minimum. The saddle's mode hardly changes the reacting Mo–F distance, so it's mainly another motion, such as a turn, a slide or an approach to the slab.", "top_above_the_reactants_eV": {"covered": {"rev-vdW-DF2": 0.32, "r²SCAN+rVV10": 0.46, "optB88-vdW": 0.35, "RPBE": 0.47, "range": "0.15 eV, 37% of their mean size (0.14 eV without RPBE)"}, "clean": {"r²SCAN+rVV10": 0.43, "optB88-vdW": 0.35}}, "top_above_the_free_molecule_eV": {"covered": {"rev-vdW-DF2": -1.73, "r²SCAN+rVV10": -2.32, "optB88-vdW": -1.84, "RPBE": -0.84, "range": "1.48 eV, 88% of their mean size (0.59 eV without RPBE)", "signs": "agree"}, "clean": {"r²SCAN+rVV10": -2.73, "optB88-vdW": -2.34, "RPBE": -1.52}}, "rise_of_the_top_from_the_clean_face_eV": {"optB88-vdW": 0.5, "RPBE": 0.69, "signs": "agree"}, "rates": {"about": "By transition-state theory, at kT/h over the highest in free energy of the top and the two sides, with no tunnelling, diffusion or count of equivalent paths. Where two fragments meet, a constant is per site, and is to be multiplied by both coverages. The adsorbate's atoms vibrate harmonically on a rigid slab, with imaginary modes and those under 50 cm⁻¹ raised to that, which understates the entropy of what is loosely bound. They leave out the layer's own vibrations and the entropy of its arrangements. The products apart have no energy here, so no rise to them is counted.", "°C": [200, 300, 400], "forward": {"rev-vdW-DF2_zero_point_change_to_the_top_eV": 0.0, "rev-vdW-DF2_prefactor_over_the_top_at_300_°C_per_s": "2.6e+12", "log10_rate_constant_per_s": {"rev-vdW-DF2": [9.0, 9.6, 10.1], "r²SCAN+rVV10": [7.5, 8.4, 9.0], "optB88-vdW": [8.8, 9.4, 9.9], "RPBE": [7.4, 8.3, 8.9], "range": [1.6, 1.3, 1.2], "range_without_RPBE": [1.5, 1.2, 1.1]}}, "from_the_gas": {"about": "Of an ideal gas that is trapped at every collision, and then either leaves or takes this step, on 15 sites a nm². It assumes a free way to where the path begins, which may be a ready hole in the layer, so the real chance may be orders of magnitude lower.", "collisions_per_site_and_s_at_10_Pa": [5600.0, 5100.0, 4700.0], "log10_chance_per_collision_if_the_way_in_is_free": {"rev-vdW-DF2": [0.0, 0.0, 0.0], "r²SCAN+rVV10": [0.0, 0.0, 0.0], "optB88-vdW": [0.0, 0.0, 0.0], "RPBE": [0.0, 0.0, 0.0], "range": [0.0, 0.0, 0.0], "range_without_RPBE": [0.0, 0.0, 0.0]}}}, "in_rev-vdW-DF2": {"apart": {"MoF6*": "F to 1 Si (×2)", "MoF5*": "Mo to 1 Mo and 2 Si; F to 1 Si (×3)"}, "along_the_path": {"before": {"eV_against_the_top_on_the_structures_mesh": -0.32, "parting_Mo1–F5_Å": 2.36, "bonded": "F to 1 Si (×2)"}, "top": {"eV_against_the_top_on_the_structures_mesh": 0.0, "parting_Mo1–F5_Å": 3.35, "bonded": "Mo to 1 Si; F to 1 Si (×2)"}, "after": {"eV_against_the_top_on_the_structures_mesh": -0.03, "parting_Mo1–F5_Å": 3.26, "bonded": "Mo to 1 Si; F to 1 Si (×2)"}}, "at_the_top": {"bonds_to_the_slab_Å": {"Mo1–Si(s)": [3.0], "F3–Si(s)": [1.71], "F5–Si(s)": [1.62]}, "own_bonds_Å": {"Mo1–F2": 1.85, "Mo1–F3": 2.24, "Mo1–F4": 1.87, "Mo1–F6": 1.87, "Mo1–F7": 1.87}, "bader_charge_e": -1.62, "bader_charges_e": {"Mo1": 2.4, "F2": -0.55, "F3": -0.84, "F4": -0.55, "F5": -0.86, "F6": -0.61, "F7": -0.6}, "work_function_eV": {"the_layer_alone": 4.85, "with_it": 5.62}, "moment_of_the_cell_μB": 1.47, "wavenumbers_cm-1": "25i 38 51 68 85 108 113 131 152 178 191 199 214 243 273 474 574 611 628 652 672", "to_the_nearest_spectators_Å": ["F5–H(l) 2.27", "F3–H(l) 2.28", "F7–H(l) 2.38"], "structure_Å": "Mo1 0.00 0.00 2.40; F2 -1.48 0.72 3.25; F3 1.76 -1.12 1.57; F4 0.97 -0.21 3.99; F5 -1.76 2.73 1.56; F6 1.03 1.47 1.87; F7 -0.84 -1.65 2.16; Si(s) -0.60 -0.16 -0.53; Si(s) 2.07 -1.17 -0.11; Si(s) -1.65 2.66 -0.05; H(l) 0.07 3.32 0.37; H(l) 3.19 0.23 0.43; H(l) 0.04 -2.98 0.38"}}, "notes": ["On the clean face, the saddle's mode hardly changes the reacting Mo–F distance, so it's mainly another motion, such as a turn, a slide or an approach to the slab."], "doubts": ["The barrier to getting through the layer from the gas has no estimate here, and may be what limits this step.", "Some of these results are doubtful; see the notes after them."], "notes_on_the_results": {"doubts": ["In MoF6* one Mo–F bond is 2.38 Å, against another's 1.86, so that ligand has nearly left.", "In MoF6* one Mo–F bond is 2.36 Å, against another's 1.86, so that ligand has nearly left.", "In MoF6* on the clean face one Mo–F bond is 2.40 Å, against another's 1.86, so that ligand has nearly left.", "MoF5*, with the layer, moves an atom of the slab by about 0.81 Å, so it doesn't simply lie on the face as that was cut.", "The top, with the layer, moves an atom of the slab by about 0.83 Å, so it doesn't simply lie on the face as that was cut."]}, "run_times": ["a search for a fragment's layers with the learned potential PET-MAD (113 atoms): 2,880 s on 16 vCPUs (AMD EPYC).", "anneals by molecular dynamics, and relaxations with a learned potential, and not DFT (93 atoms): 134 s on one shared H100.", "relaxations with a learned potential, and not DFT (93 atoms): 2 s on one shared H100.", "rev-vdW-DF2 relaxation of a slab in our DFT code, 5 runs (93 atoms): 46 to 90 s each on 16 vCPUs (AMD EPYC).", "rev-vdW-DF2 single point on a slab in our DFT code, with a search for lower electronic states, 4 runs (93 to 100 atoms): 30 to 1,037 s each on 16 vCPUs (AMD EPYC, Intel Xeon).", "a search for a fragment's poses with the learned potential PET-MAD (91 atoms): 348 s on 16 vCPUs (AMD EPYC).", "a search for a step's saddles with the learned potential PET-MAD, 2 runs (91 to 100 atoms): 1,068 to 2,572 s each on 16 vCPUs (AMD EPYC).", "a search for a fragment's poses among spectators with the learned potential PET-MAD (100 atoms): 367 s on 16 vCPUs (Intel Xeon).", "rev-vdW-DF2 search for a saddle and its ends in our DFT code, with the learned potential PET-MAD choosing the steps (100 atoms): 6,050 s on 16 vCPUs (Intel Xeon).", "r²SCAN+rVV10 single point on a slab in our DFT code, with a search for lower electronic states, 2 runs (93 to 100 atoms): 132 to 836 s each on 16 vCPUs (AMD EPYC).", "optB88-vdW single point on a slab in our DFT code, with a search for lower electronic states, 2 runs (93 to 100 atoms): 60 to 669 s each on 16 vCPUs (AMD EPYC, Intel Xeon).", "RPBE single point on a slab in our DFT code, with a search for lower electronic states, 2 runs (93 to 100 atoms): 64 to 283 s each on 16 vCPUs (AMD EPYC, Intel Xeon).", "rev-vdW-DF2 force constants of an adsorbate by finite differences in our DFT code, 2 runs (100 atoms): 1,120 to 1,464 s each on 16 vCPUs (Intel Xeon)."]}